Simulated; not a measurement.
{"material": "amorphous SiO₂/largely crystalline HfO₂ with an oxide layer of 50% Al and 50% Na", "family": "dipole layers between amorphous silica and largely crystalline hafnia", "design": {"dopant": "Na", "codopant": "Al", "share": 50}, "added_cations_1e14_per_cm2": {"Al": 3.63, "Na": 3.63}, "method": "Learned potentials made this structure. NEP89 quenched the two films, and PET-MAD relaxed them, and then, with every mass set to 25 u, melted the middle of the stack at 5000 K, held it at 3200 K for 4.5 ps, cooled it to 1400 K in 9 ps and then to 100 K, and relaxed it. r²SCAN at 500 eV (PAW, Γ point, dipole correction) then relaxed it for up to 12 steps, towards 0.12 eV/Å. Atoms tagged 0 stayed where the potentials put them, and those tagged 2 moved as one body. The undoped stacks' and crystalline oxides' values were calculated beforehand in the DFT code, with the same PAW files. A threshold shift is the vacuum step of a blank, which is the same stack with a layer of HfO₂, less this stack's.", "check_against_measurements": "This method missed its check: for six elements, differences between mean shifts were 0.32 V off, where 0.25 was allowed and predicting no change gives 0.44. That supports a large change's direction, and not its size. The other quantities are unchecked. Measured with Al alone, in other stacks: +40 mV for each 10¹⁴/cm² (Suarez-Segovia et al., IEEE Electron Device Letters), and +0.12 V for 0.56 nm of its oxide (Zheng et al., IEEE Transactions on Electron Devices, 2022). No measured shift was compared for Na.", "limits": "There is no silicon channel, gate metal or fixed charge, and the layer was put at the interface by hand. The potentials have no explicit long-range electrostatics. PET-MAD's energies favour large dipoles more than r²SCAN's do, so it probably exaggerates differences between layers. The slab's free faces can set its gap. The melt's height is fixed by an assumed volume for each oxide, which the added thickness mostly repeats.", "note": "This is one small glass. Its step scatters from glass to glass by 0.6 to 1.2 V, depending on the layer, so only the mean of many is a prediction. A state's shares are as the DFT code divides it among the atoms, and another division would give other shares.", "zero_of_the_shifts": "The blank only adds HfO₂ to HfO₂, which should shift nothing, yet its vacuum step lies 0.26 ± 0.05 V from that of the stack with no layer, for an unknown cause. So the zero of these shifts is unsure by about that much, and those from the blank were mostly more negative than the measured ones.", "threshold_shift_of_all_cells_V": {"mean": -0.811, "standard_error": 0.077, "cells": 125, "mean_from_the_stack_with_no_layer": -0.545}, "r2SCAN": {"vacuum_step_hafnia_less_silica_eV": -0.292, "slab_gap_eV": 3.521, "highest_filled_state_shares": {"Si": 0.07, "O": 0.93, "Hf": 0.0, "Na": 0.0, "Al": 0.0}, "lowest_empty_state_shares": {"Si": 0.12, "O": 0.54, "Hf": 0.27, "Na": 0.06, "Al": 0.01}, "threshold_shift_V": -1.324, "largest_force_left_eV_per_angstrom": 0.077, "dopants": {"Al": {"effective_coordination_number": 3.94, "oxygen_bond_angstrom": 1.764, "share_of_its_oxygens_on_Si": 0.4, "share_of_its_oxygens_on_Hf": 0.67}, "Na": {"effective_coordination_number": 4.22, "oxygen_bond_angstrom": 2.392, "share_of_its_oxygens_on_Si": 0.88, "share_of_its_oxygens_on_Hf": 0.12}}, "Si_O_Si_bridges": 43, "oxygens_on_one_Si": 10, "O_O_bonds": 0}, "structure_from_the_learned_potentials": {"cell_angstrom": [10.5, 10.5, 28.0], "elements": "Si O Si O O O O O O Si O O O O Si Si O Si O Si O O O O Si O Si Si O O Si O O Si Si Si O O O Si O Si O O O Si Si Si Si O O O O O O O O O O O Si Si O O Si O O Si O O O O Hf O O O O O O O O O O O Hf Hf Hf O Hf O O O O O Hf Hf O O Hf O Hf O O O Hf O O O O Hf Hf O O Hf O O O O Hf Hf O O Hf Hf O O Hf O O Hf O O O Hf Hf O O O Hf O Hf O Hf O O O O O Na Na O Al Na Al O O Na Al Al O", "tags": "1110101011001010111000011000011000001001101011011110011011100010000111001111212221121112122211122121222212112221222121112112111221111221122122221111111111111111", "positions_angstrom": [[5.568, 9.688, 11.508], [10.174, 0.972, 10.117], [3.965, 10.013, 14.26], [9.895, 1.526, 6.133], [5.085, 2.715, 12.747], [2.95, 8.216, 5.411], [2.848, 8.798, 14.319], [3.954, 6.67, 8.836], [7.711, 6.18, 18.975], [9.868, 0.826, 11.735], [7.539, 0.433, 5.365], [5.524, 9.154, 5.336], [1.469, 7.458, 11.862], [8.316, 4.594, 7.777], [8.258, 8.827, 11.247], [4.426, 3.384, 8.659], [3.289, 1.143, 11.57], [7.014, 5.294, 8.644], [1.555, 2.591, 10.529], [0.412, 2.685, 6.676], [1.203, 8.597, 7.322], [1.874, 0.763, 8.301], [1.94, 2.366, 6.26], [6.596, 5.81, 12.513], [7.928, 5.691, 11.624], [10.326, 4.081, 6.111], [7.068, 9.426, 5.806], [8.041, 10.284, 8.406], [0.317, 2.795, 8.305], [5.024, 8.796, 10.262], [1.991, 2.021, 12.027], [9.375, 7.399, 7.357], [2.1, 6.208, 6.905], [9.219, 7.242, 5.739], [4.06, 9.236, 6.066], [2.875, 1.327, 7.111], [8.84, 2.023, 12.192], [3.12, 4.274, 8.331], [8.546, 5.795, 5.414], [8.776, 3.309, 13.36], [6.904, 9.011, 12.096], [1.636, 7.568, 6.133], [8.552, 7.21, 11.316], [5.764, 4.244, 8.306], [7.671, 4.893, 10.189], [4.712, 1.914, 11.431], [8.265, 1.59, 6.242], [4.037, 8.274, 9.078], [1.406, 7.582, 10.32], [4.682, 2.948, 10.186], [7.86, 9.754, 9.918], [0.289, 7.352, 5.206], [3.415, 0.221, 6.067], [6.758, 6.795, 8.492], [2.558, 8.579, 9.703], [9.588, 9.929, 8.07], [9.0, 4.678, 12.392], [5.8, 0.75, 11.03], [9.404, 9.772, 11.98], [7.849, 1.303, 7.82], [10.303, 8.498, 8.12], [2.657, 5.803, 8.38], [1.512, 6.092, 9.502], [7.112, 9.356, 7.438], [8.732, 4.411, 6.233], [4.313, 8.902, 7.617], [8.168, 8.371, 5.205], [0.923, 1.683, 9.326], [0.806, 0.97, 12.483], [10.491, 8.133, 9.679], [4.19, 2.051, 7.756], [7.878, 3.098, 5.74], [4.438, 9.719, 17.612], [2.588, 10.267, 17.215], [0.638, 5.924, 19.145], [1.393, 3.326, 18.804], [0.675, 4.178, 22.794], [4.669, 6.531, 14.397], [4.176, 4.179, 22.794], [0.676, 9.428, 22.795], [9.428, 1.769, 20.785], [3.654, 1.041, 14.514], [9.238, 0.949, 16.604], [7.676, 9.427, 22.794], [8.971, 7.915, 15.725], [6.188, 5.218, 14.369], [5.73, 7.066, 18.664], [4.177, 9.427, 22.794], [2.541, 7.108, 18.619], [5.927, 9.744, 20.975], [5.925, 1.771, 20.785], [9.427, 9.744, 20.974], [0.12, 8.916, 15.482], [7.68, 9.26, 15.422], [4.081, 4.645, 17.09], [2.425, 8.277, 22.365], [4.173, 6.987, 22.732], [4.115, 8.361, 19.181], [9.427, 3.028, 22.367], [7.111, 3.393, 17.945], [4.177, 5.612, 21.264], [7.678, 4.178, 22.795], [7.679, 6.986, 22.735], [4.178, 1.737, 22.742], [9.74, 7.48, 18.815], [2.426, 4.496, 20.976], [9.094, 8.988, 17.642], [4.209, 0.646, 19.144], [9.427, 4.492, 20.972], [5.927, 3.027, 22.368], [9.427, 8.276, 22.366], [5.881, 5.641, 17.058], [0.676, 6.986, 22.739], [4.178, 0.365, 21.269], [2.421, 7.023, 20.781], [5.793, 0.787, 17.062], [0.677, 1.737, 22.74], [4.525, 3.922, 15.198], [7.965, 5.024, 17.24], [0.521, 10.199, 17.129], [2.428, 1.775, 20.786], [3.764, 7.51, 16.98], [7.603, 10.367, 17.122], [2.426, 3.029, 22.369], [0.758, 0.438, 19.074], [0.986, 8.355, 18.333], [2.294, 1.672, 18.548], [5.928, 4.495, 20.977], [5.927, 7.02, 20.783], [5.948, 1.976, 18.694], [7.357, 3.546, 14.081], [4.122, 2.953, 18.019], [9.806, 3.949, 17.052], [7.678, 0.362, 21.267], [0.676, 5.614, 21.265], [1.142, 1.692, 16.659], [6.354, 8.709, 17.811], [7.676, 1.736, 22.737], [0.678, 0.364, 21.268], [9.535, 6.481, 17.136], [7.679, 5.611, 21.265], [9.43, 7.02, 20.783], [5.926, 8.277, 22.365], [2.428, 9.748, 20.977], [9.882, 2.932, 14.452], [4.862, 9.368, 15.487], [4.602, 9.678, 12.784], [4.141, 5.704, 19.063], [0.898, 9.048, 13.337], [10.049, 4.945, 9.291], [7.78, 6.048, 15.348], [3.892, 2.708, 14.051], [7.42, 2.512, 10.18], [0.756, 4.609, 17.903], [2.393, 3.075, 13.142], [7.447, 0.597, 19.078], [3.602, 7.219, 12.478], [10.116, 2.424, 16.127], [3.969, 7.797, 15.293], [2.196, 5.405, 17.159]]}, "structure_after_r2SCAN": {"cell_angstrom": [10.5, 10.5, 28.0], "elements": "Si O Si O O O O O O Si O O O O Si Si O Si O Si O O O O Si O Si Si O O Si O O Si Si Si O O O Si O Si O O O Si Si Si Si O O O O O O O O O O O Si Si O O Si O O Si O O O O Hf O O O O O O O O O O O Hf Hf Hf O Hf O O O O O Hf Hf O O Hf O Hf O O O Hf O O O O Hf Hf O O Hf O O O O Hf Hf O O Hf Hf O O Hf O O Hf O O O Hf Hf O O O Hf O Hf O Hf O O O O O Na Na O Al Na Al O O Na Al Al O", "tags": "1110101011001010111000011000011000001001101011011110011011100010000111001111212221121112122211122121222212112221222121112112111221111221122122221111111111111111", "positions_angstrom": [[5.536, 9.653, 11.474], [10.165, 0.924, 10.08], [3.871, 9.883, 14.177], [9.895, 1.526, 6.133], [5.024, 2.62, 12.726], [2.95, 8.216, 5.411], [2.763, 8.668, 14.201], [3.954, 6.67, 8.836], [7.612, 5.996, 18.826], [9.829, 0.782, 11.69], [7.539, 0.433, 5.365], [5.524, 9.154, 5.336], [1.401, 7.346, 11.844], [8.316, 4.594, 7.777], [8.218, 8.795, 11.234], [4.426, 3.384, 8.659], [3.214, 1.113, 11.482], [7.018, 5.292, 8.636], [1.481, 2.602, 10.529], [0.412, 2.685, 6.676], [1.203, 8.597, 7.322], [1.874, 0.763, 8.301], [1.94, 2.366, 6.26], [6.547, 5.731, 12.472], [7.884, 5.646, 11.606], [10.326, 4.081, 6.111], [7.068, 9.426, 5.806], [8.041, 10.284, 8.406], [0.317, 2.795, 8.305], [5.049, 8.761, 10.214], [1.933, 1.987, 12.001], [9.375, 7.399, 7.357], [2.1, 6.208, 6.905], [9.219, 7.242, 5.739], [4.06, 9.236, 6.066], [2.875, 1.327, 7.111], [8.775, 1.967, 12.097], [3.12, 4.274, 8.331], [8.546, 5.795, 5.414], [8.716, 3.232, 13.285], [6.871, 9.004, 12.084], [1.636, 7.568, 6.133], [8.506, 7.176, 11.316], [5.764, 4.244, 8.306], [7.651, 4.865, 10.164], [4.65, 1.862, 11.391], [8.265, 1.59, 6.242], [4.025, 8.266, 9.07], [1.378, 7.542, 10.31], [4.667, 2.942, 10.184], [7.844, 9.739, 9.91], [0.289, 7.352, 5.206], [3.415, 0.221, 6.067], [6.755, 6.791, 8.487], [2.553, 8.544, 9.732], [9.588, 9.929, 8.07], [8.967, 4.61, 12.332], [5.741, 0.711, 10.978], [9.377, 9.729, 11.955], [7.849, 1.303, 7.82], [10.303, 8.498, 8.12], [2.657, 5.803, 8.38], [1.489, 6.073, 9.474], [7.112, 9.356, 7.438], [8.732, 4.411, 6.233], [4.313, 8.902, 7.617], [8.168, 8.371, 5.205], [0.905, 1.668, 9.317], [0.757, 0.928, 12.449], [10.481, 8.132, 9.675], [4.19, 2.051, 7.756], [7.878, 3.098, 5.74], [4.349, 9.541, 17.489], [2.501, 10.077, 17.065], [0.544, 5.734, 19.002], [1.33, 3.156, 18.632], [0.575, 3.972, 22.645], [4.571, 6.403, 14.239], [4.076, 3.973, 22.645], [0.576, 9.222, 22.646], [9.328, 1.563, 20.636], [3.552, 0.91, 14.427], [9.149, 0.766, 16.438], [7.576, 9.221, 22.645], [8.9, 7.734, 15.611], [6.082, 5.1, 14.324], [5.635, 6.884, 18.513], [4.077, 9.221, 22.645], [2.433, 6.928, 18.481], [5.827, 9.538, 20.826], [5.824, 1.565, 20.636], [9.327, 9.538, 20.825], [0.043, 8.732, 15.355], [7.614, 9.073, 15.267], [3.976, 4.464, 17.018], [2.325, 8.071, 22.216], [4.073, 6.781, 22.583], [4.02, 8.165, 19.042], [9.327, 2.822, 22.218], [6.998, 3.222, 17.815], [4.077, 5.406, 21.115], [7.578, 3.972, 22.646], [7.579, 6.78, 22.586], [4.078, 1.531, 22.593], [9.648, 7.294, 18.682], [2.326, 4.29, 20.827], [8.996, 8.802, 17.505], [4.119, 0.447, 19.001], [9.327, 4.286, 20.823], [5.827, 2.821, 22.219], [9.327, 8.07, 22.217], [5.79, 5.464, 16.884], [0.576, 6.78, 22.59], [4.078, 0.159, 21.12], [2.32, 6.817, 20.632], [5.709, 0.611, 16.911], [0.577, 1.531, 22.591], [4.463, 3.788, 15.13], [7.877, 4.843, 17.116], [0.434, 10.016, 16.998], [2.328, 1.569, 20.638], [3.68, 7.322, 16.848], [7.51, 10.182, 16.963], [2.326, 2.823, 22.22], [0.666, 0.248, 18.927], [0.889, 8.169, 18.192], [2.206, 1.488, 18.414], [5.828, 4.289, 20.828], [5.827, 6.814, 20.634], [5.862, 1.783, 18.557], [7.289, 3.443, 13.984], [4.034, 2.752, 17.892], [9.71, 3.755, 16.939], [7.578, 0.156, 21.118], [0.576, 5.408, 21.116], [1.058, 1.501, 16.52], [6.261, 8.518, 17.662], [7.576, 1.53, 22.588], [0.578, 0.158, 21.119], [9.463, 6.283, 17.013], [7.579, 5.405, 21.116], [9.33, 6.814, 20.634], [5.826, 8.071, 22.216], [2.328, 9.542, 20.828], [9.825, 2.814, 14.351], [4.781, 9.203, 15.368], [4.508, 9.604, 12.689], [4.053, 5.512, 18.916], [0.81, 8.947, 13.263], [10.058, 4.774, 9.462], [7.704, 5.902, 15.241], [3.825, 2.582, 14.018], [7.329, 2.509, 10.184], [0.661, 4.437, 17.753], [2.35, 3.023, 13.118], [7.35, 0.399, 18.921], [3.557, 7.135, 12.365], [10.035, 2.245, 16.012], [3.865, 7.639, 15.168], [2.098, 5.235, 17.015]]}, "run_times": ["melt and quench of 2 cells with the learned potential PET-MAD, 64 runs (160 atoms): 2,497 to 6,176 s each on 4 vCPUs (AMD EPYC, Intel Xeon).", "r²SCAN relaxation, 125 runs (160 atoms): 102 to 936 s each on 16 vCPUs (AMD EPYC, Intel Xeon).", "HSE06 single point, 4 runs (160 atoms): 386 to 855 s each on 16 vCPUs (AMD EPYC, Intel Xeon)."]}